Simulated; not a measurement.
{"formula": "BaAgAuGeS4", "space_group": "C2", "property": "orbital make-up of the electronic states", "method": {"name": "r²SCAN+rVV10, with Löwdin's projections of the states", "program": "our DFT code", "known_error": "In our tests on 61 crystals, our DFT code and VASP agreed within 0.05 eV on a centre and 1 point on a share nine times in ten, but another choice of orbitals often changes a share by 10 to 60% of itself, and typically moves a centre by 0.1 eV, or by 0.3 for an early metal's d and 0.7 for a metal's p."}, "notes": ["Our DFT code projects the states on free atoms' orbitals, made orthogonal by Löwdin's method, and our own script averages over energy, so counts and shares are approximate.", "A shell's centre is the mean energy of the middle 80% of its filled states, over all its element's atoms, and its marks are the means around their 10% and 90% points. Its count includes its share of the bonds, so a formally empty shell has one too.", "Energies are from the valence-band top, and states are counted down to −12 eV, or −17 for Ba 5p, Ge 4s, Ge 4p and S 3p. A shell may have gaps between its marks, so its centre is a mean and needn't be a level. Weight in a distant band can pull a mark far out, and the centre too.", "The shares of the highest filled and the lowest empty state are means over any states that are degenerate with them. Those within 0.3 eV can differ, since a flatter band nearby can outweigh that state.", "The rest of the states lies in shells that aren't named, such as most elements' outer s, or in no orbital, as between the atoms. Most metals' empty p shells aren't projected on, so their neighbours' counts and shares take in part of that weight.", "The empty d shell of Ba is projected on for the shares, and not for the counts.", "The d shell of Ba is wide enough to take in part of the neighbours' states, so its weight in the filled states can be too high.", "These states are calculated without spin–orbit coupling, which would split Au 5d and Ba 5p.", "The remaining notes are on the crystal's structure and ground state.", "r²SCAN+rVV10 puts Cu's and Ag's filled d levels too high, so such a compound's gap is typically 0.6 to 1.1 eV too narrow, and can close."], "values": {"filled_shells": {"Ag 4d": {"electrons_per_atom": 9.8, "centre_eV": -4.24, "lower_mark_eV": -5.5, "upper_mark_eV": -2.6}, "Ba 5p": {"electrons_per_atom": 6.0, "centre_eV": -13.55, "lower_mark_eV": -14.3, "upper_mark_eV": -13.0}, "Au 5d": {"electrons_per_atom": 9.6, "centre_eV": -4.03, "lower_mark_eV": -5.8, "upper_mark_eV": -2.2}, "Ge 4s": {"electrons_per_atom": 1.2, "centre_eV": -11.37, "lower_mark_eV": -15.5, "upper_mark_eV": -7.4}, "Ge 4p": {"electrons_per_atom": 2.2, "centre_eV": null, "lower_mark_eV": null, "upper_mark_eV": -3.4}, "S 3p": {"electrons_per_atom": 4.8, "centre_eV": -3.85, "lower_mark_eV": -6.7, "upper_mark_eV": -1.8}}, "shares_within_0.3_eV_of_the_valence_band_top_percent": {"S 3p": 55, "Au 5d": 14, "Ag 4d": 14, "Ge 4p": 1, "Ba 5d": 1, "the rest": 14}, "shares_within_0.3_eV_of_the_conduction_band_bottom_percent": {"S 3p": 27, "Ba 5d": 22, "Ge 4s": 20, "Au 5d": 3, "Ag 4d": 1, "Ge 4p": 1, "the rest": 26}, "shares_of_the_highest_filled_state_percent": {"S 3p": 57, "Ag 4d": 14, "Au 5d": 14, "Ba 5d": 1, "the rest": 13}, "shares_of_the_lowest_empty_state_percent": {"Ba 5d": 30, "S 3p": 29, "Ge 4s": 24, "Au 5d": 3, "Ag 4d": 1, "the rest": 12}}, "structure": {"cell": {"a": 9.522, "b": 8.074, "c": 6.59, "beta": 130.75}, "sites": [["Ag", "2a", 0, 0, 0], ["Ba", "2b", 0, 0.3073, 0.5], ["Au", "2a", 0, 0.6407, 0], ["Ge", "2b", 0, 0.8124, 0.5], ["S", "4c", 0.1765, 0.6514, 0.8682], ["S", "4c", 0.1816, 0.9718, 0.486]], "relaxed_in": "r²SCAN+rVV10", "starting_structure": "a calculated one from the Open Quantum Materials Database"}, "ground_state": {"method": "r²SCAN+rVV10", "program": "our DFT code", "energy_above_hull_meV_per_atom": 10, "magnetic_order": "none"}, "notes_on_the_results": {"notes": ["Part of Ge 4p lies far down, among the s bands, which pull its lower mark down to −14.2 eV, and can pull its centre too, which comes out at −7.76 eV, so neither is given as a value.", "The highest energy at which Ba 5p holds most of the states is −12.87 eV, and the next band begins 3.75 eV above that."]}, "run_times": {"this_property": ["Our DFT code, r²SCAN+rVV10 single point with density of states, 2 runs (8 atoms, 6×6×6 k-mesh, 11×11×11 k-mesh for the density of states): 35 to 38 s each on 16 vCPUs (AMD EPYC).", "Of these, the runs added for the analysis of the shells (methods run: r²SCAN+rVV10) used 10 vCPU-minutes.", "Of these, the runs added for the analysis of the band edges (methods run: r²SCAN+rVV10) used 9.3 vCPU-minutes.", "A calculation may also rest on runs that weren't added for it."]}}